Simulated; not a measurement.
{"formula": "NaNi(SO4)F", "space_group": "C2/c", "property": "lattice thermal conductivity", "of": {"temperature_K": 300}, "method": {"name": "the phonons' Boltzmann equation with three-phonon, four-phonon and isotope scattering but none by spins, and wave-like tunnelling between branches, on forces from r²SCAN+U", "program": "The DFT code, phono3py 4.13 and FourPhonon 1.3, with our own scripts for the force constants", "known_error": "In our tests near 300 K, some in PBEsol, crystals that were too anharmonic for this method or had imaginary modes came out at 0.3 to 4 times the measured value."}, "notes": ["The crystal is taken as perfectly ordered, and any mixing of its elements on one kind of site, as in a solid solution, would usually lower the conductivity, and greatly if their masses differ widely.", "The forces are those of the antiferromagnetic state that was calculated, at 0 K. Heat that the spins carry is left out, and so is their scattering of phonons. That scattering would lower the lattice's part, above all where the spins are disordered. In our test at 300 K, MnF₂, MnO and MnTe, and NiO and Fe₂O₃ with a U, came out at 0.7 to 1.4 times their measured conductivities, but Cr₂O₃ at 3.4 times.", "Wavevectors q are in the reciprocal axes of the conventional cell. After ≡ comes the shortest equivalent one.", "The remaining notes are on the crystal's structure and ground state.", "In our tests on oxides of divalent Mn or Ni, the gap in r²SCAN with a U was mostly too narrow, by up to 1.8 eV.", "r²SCAN+U can choose the wrong magnetic order, or give one to a crystal that really has none."], "caution": "Some of these results are doubtful; see the notes after them.", "structure": {"cell": {"a": 6.593, "b": 8.536, "c": 7.094, "beta": 114.74}, "sites": [["Na", "4e", 0, 0.3365, 0.25], ["Ni", "4a", 0, 0, 0], ["S", "4e", 0, 0.6824, 0.25], ["O", "8f", 0.1068, 0.2186, 0.6447], ["O", "8f", 0.1682, 0.4206, 0.906], ["F", "4e", 0, 0.0864, 0.25]], "relaxed_in": "r²SCAN+U (U = 2.4 eV on Ni)", "starting_structure": "a calculated one from the Materials Cloud three-dimensional crystals database, as copied in the data set Massive Atomic Diversity"}, "values": {"conductivity_W_per_m_K": null}, "ground_state": {"method": "r²SCAN+U", "program": "dft", "energy_above_hull_meV_per_atom": 0, "magnetic_order": "antiferromagnetic"}, "notes_on_the_results": {"notes": ["The conductivity isn't settled, since the calculation gives its phonons a mean width of 13.8% of their frequencies, which is too wide for the method, whose limit is 8%. That width may be the method's error, since the crystal has stiff bonds, with phonons up to 1190 cm⁻¹, and where such bonds swing, as in a molecular ion, this method can overstate four-phonon scattering. Without four-phonon scattering, whose calculated rates are unsure once they are so high, the mean width would be 5.9%. The fitted force constants give no imaginary phonon.", "The solution itself came to 1.07 W/(m K), as a mean over directions. That and the figures below may be far off, and count as no values. In our tests, crystals that were too anharmonic mostly came out at 0.4 to 0.9 times their measured conductivities, but CuI at 4 times. The force constants were fitted to the forces in 46 randomly displaced supercells, with Born charges found by perturbation theory with PBEsol+U, on the crystal as relaxed in that, with a U of 6.2 eV on Ni.", "By direction, the solution came to 0.96 W/(m K) along a, 1.13 along b and 1.08 along c, and its principal values are 0.95, 1.13 and 1.13. The lowest lies 8° from a.", "The heat capacity is 2.58 MJ/(m³ K). In displacements as large as classical thermal motion's, the cubic forces are 14% of the harmonic ones. The strongest bonds set that figure, which says little of a loosely held atom. Over all the modes, most of which carry little heat, the phonons' widths are on average 13.8% of their frequencies, and would be 5.9% without four-phonon scattering. Four-phonon collisions make 30% of the scattering of those that carry the heat.", "Half of the heat is carried by phonons below 120 cm⁻¹, and nine tenths below 523, in a spectrum that reaches 1190 and whose widest gap runs from 634 to 981. Half is carried by free paths of over 1.1 nm, in modes that hold 5.8% of the heat capacity. Half is carried by phonons that are faster than 1.9 km/s, and half by those that live longer than 0.64 ps. These medians follow whichever modes still carry the heat, so more scattering can raise them.", "By frequency, in steps of 100 cm⁻¹ from zero, the shares of the heat are 35, 38, 12, 3, 3 and 8%, with 3% above 600. By branch, counted from the lowest at each wavevector, the first 6 carry 3, 10, 9, 13, 11 and 5%, and the other 42 together 49%.", "These are the 8 modes with the largest shares of the heat on this mesh of 490 wavevectors, each with its number of equivalent wavevectors, its frequency, speed and lifetime, and their joint share: branch 2 at q = (0, 0, 1/7), ×2, 25 cm⁻¹, 3.6 km/s, 13 ps, 5.2%; branch 4 at q = (0, 0, 1/7), ×2, 41 cm⁻¹, 5.1 km/s, 2.6 ps, 1.9%; branch 1 at q = (1/7, 0, −1/7), ×2, 20 cm⁻¹, 2.5 km/s, 9.5 ps, 1.9%; branch 2 at q = (1/7, 0, 0), ×2, 25 cm⁻¹, 3.0 km/s, 4.7 ps, 1.3%; branch 5 at q = (1/7, 0, 1/7), ×2, 75 cm⁻¹, 5.4 km/s, 1.8 ps, 1.2%; branch 5 at q = (1/7, 2/5, 0), ×4, 112 cm⁻¹, 4.8 km/s, 1.1 ps, 1.0%; branch 5 at q = (0, 2/5, 0), ×2, 108 cm⁻¹, 6.0 km/s, 1.2 ps, 0.9%; branch 2 at q = (1/7, 0, −2/7), ×2, 39 cm⁻¹, 2.9 km/s, 4.2 ps, 0.8%. The modes nearest Γ also stand for the longer waves that the mesh misses, so their shares, and those of the lowest frequencies, depend on the mesh. The four-phonon rates are sampled at random, so the lifetime and share of a mode that is scattered mostly that way can be far off.", "It would be 48% higher without four-phonon scattering, the same with one isotope of each element, and the same by relaxation times, which treat every collision as resisting the flow. Tunnelling between modes gives 50% of it, or 0.54 W/(m K), which is left out of the shares of the heat above. Our own correction for the longest sound waves, which phono3py's mesh samples poorly, gives 3% of the conductivity. In grains of 100 nm, whose walls scatter every phonon, it is 1.05 W/(m K), or 98% as much. That includes 0.54 W/(m K) of tunnelling, which was calculated again with the walls' scattering added to the modes' widths. Of the heat in those grains, tunnelling aside, half is carried below 125 cm⁻¹ and nine tenths below 525, and the lowest three branches carry 20%. With tunnelling, the conductivity within such a grain is 0.93 W/(m K) along a, 1.13 along b and 1.05 along c. Tunnelling isn't calculated again for the mean values without four-phonon scattering and with one isotope of each element, but is held at 0.54 W/(m K).", "By the fitted force constants, the lowest optical mode at Γ is 24 cm⁻¹, moving the atoms mostly along c, with 86% of its kinetic energy on Na; and the lowest mode of the waves that double the cell, at the zone-boundary point q = (1, 0, 0) ≡ (0, 1, 0), is 26 cm⁻¹, moving the atoms mostly along c, with 90% of its kinetic energy on Na. Under 40 cm⁻¹ the fit can be off by tens of cm⁻¹, and can hide a weak instability. A mode can be low because its atoms are heavy, so these shares needn't show which atom is held most loosely.", "At 300 K its phonons are strongly damped. Heat then also shifts their frequencies, which is left out, and can change the value by a third or more. The widths and the four-phonon share may be too high, and the conductivity too low, since the crystal has stiff bonds, with phonons up to 1190 cm⁻¹, and where such bonds swing, as in a molecular ion, this method can overstate four-phonon scattering.", "In its harmonic spectrum, by frozen waves, a mode at Γ or on the zone's boundary is too soft, beside the calculation's noise, to be sure of its frequency or that it's real."]}, "run_times": {"this_property": ["Drawing of randomly displaced supercells: 3 s on 4 vCPUs (AMD EPYC).", "r²SCAN+U single point, 50 runs (spin-polarised): from 18 s (96 atoms, 4 k-points) to 82 s (160 atoms, 6 k-points) on 16 vCPUs (AMD EPYC), summing to 36 min.", "PBEsol+U single point (32 atoms, 24 k-points, spin-polarised): 16 s on 4 vCPUs (AMD EPYC).", "PBEsol+U single point (32 atoms, 120 k-points, spin-polarised): 15 s on 16 vCPUs (AMD EPYC).", "PBEsol+U relaxation (32 atoms, 24 k-points, spin-polarised, 6 steps): 12 s on 16 vCPUs (AMD EPYC).", "PBEsol+U single point with band energies, 2 runs (32 atoms, 120 k-points, spin-polarised): 22 s (bands at 21 k-points) and 42 s (bands at 78 k-points) on 16 vCPUs (AMD EPYC).", "PBEsol+U DFPT permittivity and Born charges with their ground state (32 atoms, 24 k-points, further k-points of its own for the field's response, spin-polarised): 53 s on 16 vCPUs (AMD EPYC).", "phono3py and FourPhonon, phonon Boltzmann transport with three-phonon scattering and randomly sampled four-phonon processes, after a fit of force constants to given forces (16 atoms, 490 three-phonon q-points): 7.5 min on 16 vCPUs (AMD EPYC).", "Together these used 12 vCPU-hours."]}}